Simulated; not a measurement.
{"formula": "Rb3Re2NCl10", "space_group": "I4/mmm", "property": "electric field gradients and quadrupole couplings", "method": {"name": "r²SCAN+rVV10", "program": "dft", "known_error": "In our tests on 74 crystals, none a known magnet or with a U, 83 quadrupole couplings lay typically 10% from the measured ones, but small ones can be far off, and in four salts with nearly degenerate d orbitals Fe's Mössbauer splittings were mostly 1.6 to 3 times too large."}, "notes": ["The gradients are for atoms at rest. Vzz is the tensor's principal value of largest size. A coupling is the size of eQVzz/h, for the isotope's tabulated quadrupole moment Q (Stone, IAEA, INDC(NDS)-0833, 2021). A site's number counts its element's sites in the structure's order. The gradients are calculated with harder PAW data than usual, which can change the gradients at elements other than Re by about a tenth.", "Spin–orbit coupling is left out, which can move the gradients at and beside Re. In our tests it moved some heavy elements' by next to nothing, and Bi's in Bi₂Se₃ by over half.", "The gradients are those of the magnetic state, whose order, uneven filling of the orbitals or slight distortion can give a site a gradient or an asymmetry that the structure's symmetry forbids. Where it makes a site's atoms differ, the largest is given. An NQR line leaves out the hyperfine field of that order, which would split it.", "The remaining notes are on the crystal's structure and ground state.", "Without a U, the gap in r²SCAN+rVV10 of a compound with moments on an open d shell can be several times too narrow.", "With spin–orbit coupling a gap in r²SCAN+rVV10 is usually too narrow, so it needn't be nearer the real one than the gap without.", "The magnetic orders were compared without spin–orbit coupling, which is strong on Re, and can change which is lowest.", "r²SCAN+rVV10 can choose the wrong magnetic order, or give one to a crystal that really has none."], "caution": "The crystal's structure or ground state is in some doubt; see the notes after the results.", "structure": {"cell": {"a": 7.084, "c": 17.338}, "sites": [["Rb", "2a", 0, 0, 0], ["Rb", "4d", 0, 0.5, 0.25], ["Re", "4e", 0, 0, 0.3964], ["N", "2b", 0, 0, 0.5], ["Cl", "4e", 0, 0, 0.2545], ["Cl", "16m", 0.2345, 0.2345, 0.3877]], "relaxed_in": "r²SCAN+rVV10", "starting_structure": "a calculated one, made by putting other elements into a structure from the Materials Project or the Crystallography Open Database and relaxing it with the learned potential PET-OMat"}, "values": {"sites": {"Rb1": {"Vzz_1e21_V_per_m2": 1.7, "asymmetry": 0.0, "isotope": "87Rb", "quadrupole_coupling_size_MHz": 5.47, "highest_NQR_line_MHz": 2.74}, "Rb2": {"Vzz_1e21_V_per_m2": -0.094, "asymmetry": 0.18, "isotope": "87Rb", "quadrupole_coupling_size_MHz": 0.302, "highest_NQR_line_MHz": 0.152}, "Re": {"Vzz_1e21_V_per_m2": -20.8, "asymmetry": 0.0, "Vzz_axis": "along c (towards a neighbouring N)", "isotope": "187Re", "quadrupole_coupling_size_MHz": 978, "highest_NQR_line_MHz": 293}, "N": {"Vzz_1e21_V_per_m2": -5.38, "asymmetry": 0.0, "isotope": "14N", "quadrupole_coupling_size_MHz": 2.66, "highest_NQR_line_MHz": 1.99}, "Cl1": {"Vzz_1e21_V_per_m2": 10.4, "asymmetry": 0.0, "isotope": "35Cl", "quadrupole_coupling_size_MHz": 20.6, "highest_NQR_line_MHz": 10.3}, "Cl2": {"Vzz_1e21_V_per_m2": 16.1, "asymmetry": 0.03, "isotope": "35Cl", "quadrupole_coupling_size_MHz": 31.8, "highest_NQR_line_MHz": 15.9}}}, "ground_state": {"method": "r²SCAN+rVV10", "program": "dft", "energy_above_hull_meV_per_atom": 10, "magnetic_order": "antiferromagnetic"}, "notes_on_the_results": {"notes": ["By Löwdin's projections, Re's d orbitals hold 5.20 electrons, and dxy + dx²−y² − (dxz + dyz)/2 − dz² is +0.12, with z along the axis of Vzz. These counts move charge from anions to cations, so they compare only between sites with like neighbours, and to about 0.03 electron. A positive imbalance makes Vzz more positive, but uneven p orbitals, which aren't counted, often outweigh it.", "The remaining notes are on the crystal's structure and ground state.", "The ground state's band edges weren't searched for again with spin–orbit coupling, so its gap with that may be too wide."]}, "run_times": {"this_property": ["r²SCAN+rVV10 single point with electric field gradients (32 atoms, 64 k-points, spin-polarised, 800 eV cutoff): 4.3 min on 16 vCPUs (Intel Xeon).", "r²SCAN+rVV10 single point (32 atoms, 64 k-points, spin-polarised): 62 s on 16 vCPUs (AMD EPYC).", "Together these used 86 vCPU-minutes."]}}